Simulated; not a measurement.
{"step": "Mo(N(CH3)2)2* → Mo(CH3NCH2)(N(CH3)2)* + H*", "face": "Mo(111)", "about": "Part of a network of reactions for the thermal atomic layer deposition of Mo on itself. The slab was cut from the crystal at rev-vdW-DF2's lattice (a = 3.149 Å), and is 9.7 Å thick, with its lowest 50% of atoms held. In rev-vdW-DF2 its surface energy is 8% above that of the lowest face that was tried, (110). In rev-vdW-DF2's tests of this slab with Cl, CO and an adatom, a finer k-mesh than the energies' moved an energy of adsorption by up to 0.03 eV (1.5%), a wider cell (where the site was the same) by 0.010 eV (0.6%), and more held layers by 0.06 eV (3.7%), where the percentages are of those energies' mean size.", "method": "Plane-wave PAW DFT in our DFT code. rev-vdW-DF2 made the structures and vibrations, from starts that learned potentials proposed, and r²SCAN+rVV10, optB88-vdW and RPBE are single points on those structures. optB88-vdW is close kin to rev-vdW-DF2, so their agreement shows little, and RPBE has no dispersion, so it binds large fragments too weakly. A star marks what is adsorbed. Each fragment is alone in its cell on a clean face, where a film that grows is crowded and rough. Energies are electronic, with no zero-point energy unless they say so. The slab is Mo84, with its lowest 42 atoms held, in a cell of 1.20 nm² by 27.5 Å, with a dipole correction. Its k-mesh is 2×2 shifted for structures and 3×3 shifted for energies, which are extrapolated from a Gaussian smearing of 0.2 eV. Each energy had a search for lower electronic states. rev-vdW-DF2's also tested for a magnet, and the other methods have spin only where it found one. Wavenumbers are with the slab held still, so by the reduced mass the stretch of a bond to one of its atoms is too low, by up to about half where that atom is much the lighter. Reactants and products are each at their lowest found, and apart, from runs that aren't among those timed here. Atoms count as bonded within 1.22 times the sum of their covalent radii plus 0.1 Å, and hollows of different stacking aren't told apart.", "search": "The learned potential PET-MAD began 18 scans and 40 guesses with the bonds half made, and refined the lowest, which it also tried at 24 other places. Another learned potential climbed from 32 copies of the lowest tops. DFT tried 3 of the lowest paths, and a lower one may exist. Moves between sites and conformers are taken to be faster than the step. One calculator jumped between all these structures, which is the likely cause of any warning on its trajectory's energy.", "known_errors": ["Against 15 barriers of small molecules on Ru, Rh, Ir and NiAl, derived from measurements (three are those of functionals that match molecular beams, one of them RPBE), the mean absolute error was 0.41 eV (46% of the mean size) in rev-vdW-DF2, 0.50 (55%) in r²SCAN+rVV10, 0.35 (39%) in optB88-vdW and 0.16 (18%) in RPBE. On average rev-vdW-DF2 put the 7 from the gas 0.56 eV (77%) too low, the 5 splittings on the surface 0.29 eV (31%) too low and the 3 recombinations 0.28 eV (22%) too high. In rev-vdW-DF2, 29 differences between them of over 0.2 eV (0.87 on average) were 58% off, and 86% had the right sign. So rev-vdW-DF2 missed our pass mark (0.2 eV and 25%, with differences under 50% off and 85% right in sign). RPBE met it. Trends between faces are barely tested. No measured case had a halogen, a precursor or a large ligand, or was on Mo or a silicide.", "In all 26 whole reactions that were checked against tabulated enthalpies (of metal halides, carbonyls and RuO₄), all four methods put the way from the gaseous precursor to the film too far uphill, by a mean 1.6 to 1.9 eV a molecule (47% to 57% of the mean size). Their spread doesn't show this error, and how it's shared among the steps is unknown.", "A random 162 steps were searched again on PET-MAD alone, about three times as hard and from another seed. In rev-vdW-DF2 its top was over 0.1 eV lower (about 14% of a typical barrier) in 24, and that much higher in 11. Only 10 of the lower ones were converged saddles that lead to the products, and those were at most 0.5 eV lower.", "As a test of the program alone, VASP made r²SCAN+rVV10 single points on the same structures for 1099 steps of smaller fragments without spin. Its barriers differed from our DFT code's by a mean 0.004 eV (0.6% of their mean size), and by at most 0.03."], "outcome": "The top is a saddle that was converged on DFT's forces, with a negative curvature along its mode. DFT relaxations from its two sides gave the structures before and after it. Those could stop at 0.05 eV/Å, so either may be a shelf and no true minimum.", "top_above_the_reactants_eV": {"rev-vdW-DF2": 0.47, "r²SCAN+rVV10": 0.49, "optB88-vdW": 0.55, "RPBE": 0.57, "range": "0.10 eV, 19% of their mean size (0.08 eV without RPBE)"}, "reaction_energy_eV": {"rev-vdW-DF2": -0.17, "r²SCAN+rVV10": -0.28, "optB88-vdW": -0.06, "RPBE": 0.01, "range": "0.29 eV, 223% of their mean size (0.22 eV without RPBE)", "signs": "too near zero to tell"}, "rates": {"about": "By transition-state theory, at kT/h over the highest in free energy of the top and the two sides, with no tunnelling, diffusion or count of equivalent paths. Where two fragments meet, a constant is per site, and is to be multiplied by both coverages. The adsorbate's atoms vibrate harmonically on a rigid slab, with imaginary modes and those under 50 cm⁻¹ raised to that, which understates the entropy of what is loosely bound.", "°C": [200, 300, 400], "forward": {"rev-vdW-DF2_zero_point_change_to_the_top_eV": -0.16, "rev-vdW-DF2_prefactor_over_the_top_at_300_°C_per_s": "4.9e+12", "log10_rate_constant_per_s": {"rev-vdW-DF2": [9.4, 10.0, 10.5], "r²SCAN+rVV10": [9.1, 9.8, 10.3], "optB88-vdW": [8.6, 9.3, 9.9], "RPBE": [8.3, 9.1, 9.7], "range": [1.1, 0.9, 0.8], "range_without_RPBE": [0.8, 0.7, 0.6]}}, "backward": {"rev-vdW-DF2_zero_point_change_to_the_top_eV": 0.05, "rev-vdW-DF2_prefactor_over_the_top_at_300_°C_per_s": "1.1e+13", "log10_rate_constant_per_s": {"rev-vdW-DF2": [5.7, 7.0, 7.9], "r²SCAN+rVV10": [4.2, 5.8, 6.9], "optB88-vdW": [6.0, 7.3, 8.1], "RPBE": [6.6, 7.7, 8.5], "range": [2.4, 1.9, 1.6], "range_without_RPBE": [1.8, 1.5, 1.2]}}}, "in_rev-vdW-DF2": {"apart": {"Mo(N(CH3)2)2*": "Mo to 7 Mo; N to 1 Mo (×2)", "Mo(CH3NCH2)(N(CH3)2)*": "Mo to 7 Mo; C to 1 Mo; H to 1 Mo; N to 1 Mo (×2)", "H*": "H to 2 Mo"}, "along_the_path": {"before": {"eV_against_the_top_on_the_structures_mesh": -0.48, "parting_C16–H19_Å": 1.1, "bonded": "Mo to 7 Mo; N to 1 Mo (×2)"}, "top": {"eV_against_the_top_on_the_structures_mesh": 0.0, "parting_C16–H19_Å": 1.57, "bonded": "Mo to 7 Mo; N to 1 Mo (×2); C to 1 Mo; H to 1 Mo"}, "after": {"eV_against_the_top_on_the_structures_mesh": -0.41, "parting_C16–H19_Å": 2.57, "bonded": "Mo to 7 Mo; N to 1 Mo (×2); C to 1 Mo; H to 3 Mo"}}, "at_the_top": {"bonds_to_the_slab_Å": {"Mo1–Mo(s)": [2.56, 2.63, 2.66, 2.7, 3.02, 3.11, 3.14], "N6–Mo(s)": [2.17], "N15–Mo(s)": [2.2], "C16–Mo(s)": [2.31], "H19–Mo(s)": [1.85]}, "own_bonds_Å": {"Mo1–N6": 2.17, "C2–N6": 1.47, "N6–C7": 1.47, "Mo1–N15": 2.18, "C11–N15": 1.48, "N15–C16": 1.4}, "bader_charge_e": -0.62, "bader_charges_e": {"Mo1": 0.54, "C2": 0.3, "N6": -1.11, "C7": 0.3, "C11": 0.3, "N15": -1.12, "C16": 0.24}, "work_function_eV": {"clean": 4.27, "with_it": 3.53}, "d_band_centre_of_the_bonded_atoms_when_clean_eV": -0.17, "largest_move_of_a_slab_atom_Å": 0.19, "wavenumbers_cm-1": "897i 68 75 99 113 120 143 151 166 189 214 224 239 245 250 280 337 394 412 474 485 507 839 899 919 1009 1034 1063 1073 1080 1100 1115 1180 1195 1207 1373 1383 1395 1413 1420 1422 1423 1430 1435 1440 1551 2868 2872 2897 2917 2927 2957 2962 2972 2992 2998 3046", "structure_Å": "Mo1 0.00 0.00 1.00; C2 -1.90 1.42 3.04; H3 -2.36 2.38 3.34; H4 -2.64 0.84 2.48; H5 -1.63 0.87 3.96; N6 -0.70 1.65 2.21; C7 0.29 2.40 3.01; H8 -0.14 3.36 3.36; H9 0.59 1.82 3.90; H10 1.18 2.62 2.40; C11 1.54 -1.81 3.05; H12 1.47 -1.55 4.12; H13 2.39 -2.49 2.90; H14 0.62 -2.33 2.75; N15 1.69 -0.57 2.25; C16 2.95 0.04 2.37; H17 2.97 1.13 2.40; H18 3.64 -0.44 3.08; H19 3.97 -0.23 1.21; Mo(s) -0.02 -0.03 -1.56; Mo(s) -2.57 0.46 -0.69; Mo(s) 0.81 -2.52 -0.70; Mo(s) 1.65 1.88 -0.68; Mo(s) -0.91 2.35 0.17; Mo(s) 2.45 -0.52 0.19; Mo(s) -1.66 -1.92 0.07"}}, "run_times": ["a search for a fragment's poses with the learned potential PET-MAD (103 atoms): 844 s on 16 vCPUs (AMD EPYC).", "a search for a step's saddles with the learned potential PET-MAD (103 atoms): 718 s on 16 vCPUs (AMD EPYC).", "rev-vdW-DF2 search for a saddle and its ends in our DFT code, with the learned potential PET-MAD choosing the steps, 2 runs (103 atoms): 986 to 1,853 s each on 16 vCPUs (AMD EPYC).", "rev-vdW-DF2 relaxation of a slab in our DFT code (84 atoms): 71 s on 16 vCPUs (Intel Xeon).", "rev-vdW-DF2 single point on a slab in our DFT code, with a search for lower electronic states, 3 runs (84 to 103 atoms): 73 to 2,020 s each on 16 vCPUs (AMD EPYC, Intel Xeon).", "r²SCAN+rVV10 single point on a slab in our DFT code, with a search for lower electronic states, 2 runs (84 to 103 atoms): 220 to 289 s each on 16 vCPUs (AMD EPYC).", "optB88-vdW single point on a slab in our DFT code, with a search for lower electronic states, 2 runs (84 to 103 atoms): 70 to 105 s each on 16 vCPUs (AMD EPYC).", "RPBE single point on a slab in our DFT code, with a search for lower electronic states, 2 runs (84 to 103 atoms): 80 to 114 s each on 16 vCPUs (AMD EPYC).", "searches for saddles and their ends with a learned potential, and not DFT (103 atoms): 30 s on one shared H100.", "rev-vdW-DF2 force constants of an adsorbate by finite differences in our DFT code, 4 runs (103 atoms): 708 to 1,161 s each on 16 vCPUs (AMD EPYC, Intel Xeon)."]}